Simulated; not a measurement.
{"formula": "Hf3V2Ge3", "space_group": "P6_3/mcm", "property": "orbital make-up of the electronic states", "method": {"name": "r²SCAN, with Löwdin's projections of the states", "program": "our DFT code", "known_error": "In our tests on 61 crystals, our DFT code and VASP agreed within 0.05 eV on a centre and 1 point on a share nine times in ten, but another choice of orbitals often changes a share by 10 to 60% of itself, and typically moves a centre by 0.1 eV, or by 0.3 for an early metal's d and 0.7 for a metal's p."}, "notes": ["Our DFT code projects the states on free atoms' orbitals, made orthogonal by Löwdin's method, and our own script averages over energy, so counts and shares are approximate.", "A shell's centre is the mean energy of the middle 80% of its filled states, over all its element's atoms, and its marks are the means around their 10% and 90% points. Its count includes its share of the bonds, so a formally empty shell has one too.", "Energies are from the Fermi level, and states are counted down to −17 eV. A shell may have gaps between its marks, so its centre is a mean and needn't be a level. Weight in a distant band can pull a mark far out, and the centre too.", "Densities of states are of both spins, and are converged to about 5%, except beside narrow peaks and in dips. Those at the Fermi level are averaged over about 0.1 eV, so beside a steep edge they take in its tail.", "The rest of the states lies in shells that aren't named, such as most elements' outer s, or in no orbital, as between the atoms. Most metals' empty p shells aren't projected on, so their neighbours' counts and shares take in part of that weight.", "These states are calculated without spin–orbit coupling, which would split Hf 5d."], "caution": "The crystal's structure or ground state is in some doubt; see the notes after the results.", "values": {"filled_shells": {"Hf 5d": {"electrons_per_atom": 3.2, "centre_eV": -2.45, "lower_mark_eV": -6.9, "upper_mark_eV": -0.6}, "V 3d": {"electrons_per_atom": 3.9, "centre_eV": -1.79, "lower_mark_eV": -4.2, "upper_mark_eV": -0.5}, "Ge 4s": {"electrons_per_atom": 1.3, "centre_eV": -9.53, "lower_mark_eV": -11.0, "upper_mark_eV": -6.1}, "Ge 4p": {"electrons_per_atom": 3.1, "centre_eV": -3.53, "lower_mark_eV": -6.1, "upper_mark_eV": -1.7}}, "states_at_the_fermi_level_per_eV_per_atom": 0.38, "mean_states_per_eV_per_atom_in_ranges_from_the_fermi_level": {"−1.5 to 0 eV": 0.56, "−0.3 to 0 eV": 0.4, "0 to 0.3 eV": 0.25, "0 to 1.5 eV": 0.71}, "shares_at_the_fermi_level_percent": {"Hf 5d": 48, "V 3d": 41, "Ge 4p": 6, "Ge 4s": 1, "the rest": 5}, "states_at_the_fermi_level_per_eV_per_atom_of_its_element": {"Hf 5d": 0.49, "V 3d": 0.64, "Ge 4s": 0.005, "Ge 4p": 0.056}}, "structure": {"cell": {"a": 7.718, "c": 5.236}, "sites": [["Hf", "6g", 0.2504, 0, 0.25], ["V", "4d", "1/3", "2/3", 0], ["Ge", "6g", 0.6034, 0, 0.25]], "relaxed_in": "r²SCAN", "starting_structure": "a calculated one from the Alexandria database"}, "ground_state": {"method": "r²SCAN", "program": "our DFT code", "energy_above_hull_meV_per_atom": 6, "magnetic_order": "antiferromagnetic"}, "notes_on_the_results": {"notes": ["Within 1.5 eV of the Fermi level the density of states, per eV and atom and averaged over about 0.1 eV, is highest (1.13) at the lower end of that range. Within 1.5 eV of the Fermi level it is lowest (0.23) at +0.20 eV.", "The remaining notes are on the crystal's structure and ground state.", "Only some starts reach its moments, and DFT often gives such a metal moments that the real one lacks, so this one's may not be real."]}, "run_times": {"this_property": ["Our DFT code, r²SCAN single point with density of states (16 atoms, 252 k-points, 1,300-point k-mesh for the density of states, spin-polarised): 2.5 min on 16 vCPUs (Intel Xeon)."]}}